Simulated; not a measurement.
{"formula": "TlCuSbBr6", "space_group": "C2", "property": "effective masses", "method": {"name": "r²SCAN+rVV10 without spin–orbit coupling or phonons, as the bare bands' conductivity masses, averaged over each edge's carriers at 300 K", "program": "The DFT code and BoltzTraP2 26.3.1"}, "notes": ["A carrier's mass is the harmonic mean over directions.", "The distance to the next band is the least at one k-point, among the states within 0.1 eV of the edge.", "Spin–orbit coupling on its heavy atoms can change the masses markedly.", "The moments are held in their order, which a real crystal may have lost at 300 K. Another order, even of nearly the same energy, can halve or double a heavy mass.", "The remaining notes are on the crystal's structure and ground state.", "r²SCAN binds monovalent Cu in halides too weakly against divalent Cu and the metal, by 0.3 to 0.5 eV for each Cu atom in our tests against measurement. So it makes the real CuCl, CuBr and CuI unstable, and halides with less Cu too stable.", "Without a U, the gap in r²SCAN+rVV10 of a compound with moments on an open d shell can be several times too narrow.", "r²SCAN+rVV10 can choose the wrong magnetic order, or give one to a crystal that really has none."], "caution": "Some of these results are doubtful; see the notes after them.", "structure": {"cell": {"a": 7.27, "b": 11.814, "c": 6.897, "beta": 95.52}, "sites": [["Tl", "2a", 0, 0, 0], ["Cu", "2b", 0, 0.6811, 0.5], ["Sb", "2b", 0, 0.3376, 0.5], ["Br", "4c", 0.1235, 0.5379, 0.7312], ["Br", "4c", 0.1812, 0.1953, 0.7542], ["Br", "4c", 0.1755, 0.8272, 0.6955]], "relaxed_in": "r²SCAN+rVV10", "starting_structure": "a calculated one from the Alexandria database"}, "values": {"electron_mass_mₑ": 14, "electron_masses_by_direction_mₑ": {"at 5° from the normal to the bc plane": 7.4, "at 5° from c": 20, "along b": 47}, "electron_density_of_states_mass_mₑ": 9.6, "effective_density_of_conduction_states_at_300_K_per_cm3": 7.4e+20, "distance_to_the_next_conduction_band_of_its_spin_eV": 2.24, "hole_mass_mₑ": 2.4, "hole_masses_by_direction_mₑ": {"at 8° from [10−1]": 1.1, "along b": 4.9, "at 12° from [101]": 6.1}, "hole_density_of_states_mass_mₑ": 4.2, "effective_density_of_valence_states_at_300_K_per_cm3": 2.1e+20, "distance_to_the_next_valence_band_of_its_spin_eV": 0.02}, "ground_state": {"method": "r²SCAN+rVV10", "program": "dft", "energy_above_hull_meV_per_atom": 59, "magnetic_order": "antiferromagnetic"}, "notes_on_the_results": {"notes": ["The gap of these bands, 0.49 eV, is well under HSE06's, 1.31, but HSE06 can overstate the gaps of such compounds, so either may be the nearer.", "The magnetic cell is twice as large as the crystal's primitive cell. That folds the bands, so the next band can be the same one, brought from another wavevector."], "on_the_method": {"known_error": "We have no test on magnets or on bands as narrow as its electrons', whose masses depend strongly on the functional, and whose real carriers often hop as small polarons."}}, "run_times": {"this_property": ["r²SCAN+rVV10 single point with band energies, 6 runs (18 atoms, 64 k-points, spin-polarised): from 23 s (bands at 1 k-point) to 5.1 min (bands at 320 k-points) on 16 vCPUs, summing to 13 min.", "BoltzTraP2, band interpolation and Boltzmann transport (18 atoms, 8 bands, 499 irreducible k-points): 5 s on 4 vCPUs (AMD EPYC).", "Together these used 3.6 vCPU-hours."]}}